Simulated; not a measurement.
{"formula": "CaMg(PO4)F", "space_group": "C2/c", "property": "orbital make-up of the electronic states", "method": {"name": "r²SCAN, with Löwdin's projections of the states", "program": "our DFT code", "known_error": "In our tests on 61 crystals, our DFT code and VASP agreed within 0.05 eV on a centre and 1 point on a share nine times in ten, but another choice of orbitals often changes a share by 10 to 60% of itself, and typically moves a centre by 0.1 eV, or by 0.3 for an early metal's d and 0.7 for a metal's p."}, "notes": ["Our DFT code projects the states on free atoms' orbitals, made orthogonal by Löwdin's method, and our own script averages over energy, so counts and shares are approximate.", "A shell's centre is the mean energy of the middle 80% of its filled states, over all its element's atoms, and its marks are the means around their 10% and 90% points. Its count includes its share of the bonds, so a formally empty shell has one too.", "What a shell has below the lowest energy that is counted, as in the 2s bands of N, O and F, is left out, so its count can be short.", "Energies are from the valence-band top, and states are counted down to −12 eV. A shell may have gaps between its marks, so its centre is a mean and needn't be a level. Weight in a distant band can pull a mark far out, and the centre too.", "The shares of the highest filled and the lowest empty state are means over any states that are degenerate with them. Those within 0.3 eV can differ, since a flatter band nearby can outweigh that state.", "The empty d shell of Ca is projected on for the shares, and not for the counts.", "The d shell of Ca is wide enough to take in part of the neighbours' states, so its weight in the filled states can be too high.", "The remaining notes are on the crystal's structure and ground state.", "The gap in r²SCAN is typically 20 to 30% too narrow, by our tests."], "caution": "Some of these results are doubtful; see the notes after them.", "structure": {"cell": {"a": 6.517, "b": 8.733, "c": 6.918, "beta": 112.48}, "sites": [["Ca", "4e", 0, 0.337, 0.25], ["Mg", "4a", 0, 0, 0], ["P", "4e", 0, 0.679, 0.25], ["O", "8f", 0.1083, 0.2197, 0.6312], ["O", "8f", 0.1707, 0.4279, 0.9097], ["F", "4e", 0, 0.0838, 0.25]], "relaxed_in": "r²SCAN", "starting_structure": "a calculated one from the Materials Project"}, "values": {"filled_shells": {"P 3p": {"electrons_per_atom": 1.0, "centre_eV": -4.59, "lower_mark_eV": -5.3, "upper_mark_eV": -2.7}, "O 2p": {"electrons_per_atom": 5.2, "centre_eV": -2.26, "lower_mark_eV": -5.5, "upper_mark_eV": -0.3}, "F 2p": {"electrons_per_atom": 5.8, "centre_eV": -3.5, "lower_mark_eV": -4.6, "upper_mark_eV": -2.0}}, "shares_within_0.3_eV_of_the_valence_band_top_percent": {"O 2p": 96, "Ca 3d": 2, "F 2p": 1, "the rest": 1}, "shares_within_0.3_eV_of_the_conduction_band_bottom_percent": {"Ca 3d": 10, "O 2p": 2, "the rest": 87}, "shares_of_the_highest_filled_state_percent": {"O 2p": 96, "Ca 3d": 2, "F 2p": 1, "the rest": 1}, "shares_of_the_lowest_empty_state_percent": {"Ca 3d": 8, "O 2p": 1, "the rest": 91}}, "ground_state": {"method": "r²SCAN", "program": "our DFT code", "energy_above_hull_meV_per_atom": 0, "magnetic_order": "none"}, "notes_on_the_results": {"notes": ["The rest of the states lies in shells that aren't named, such as most elements' outer s, or in no orbital, as between the atoms. At the conduction-band bottom it is so large that the named shells are a poor description. Most metals' empty p shells aren't projected on, so their neighbours' counts and shares take in part of that weight."]}, "run_times": {"this_property": ["Our DFT code, r²SCAN single point with density of states, 2 runs (16 atoms, 100 k-points, 1,089-point k-mesh for the density of states): 19 to 22 s each on 16 vCPUs (AMD EPYC).", "Of these, the runs added for the analysis of the shells (methods run: r²SCAN) used 5.1 vCPU-minutes.", "Of these, the runs added for the analysis of the band edges (methods run: r²SCAN) used 5.9 vCPU-minutes.", "A calculation may also rest on runs that weren't added for it."]}}